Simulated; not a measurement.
{"formula": "Sr2Pt4Zn3Sb", "space_group": "P-4m2", "property": "electric field gradients and quadrupole couplings", "method": {"name": "r²SCAN", "program": "dft", "known_error": "These runs use's own PAW data, which differ from the ground state's."}, "notes": ["The gradients are for atoms at rest. Vzz is the tensor's principal value of largest size. A coupling is the size of eQVzz/h, for the isotope's tabulated quadrupole moment Q (Stone, IAEA, INDC(NDS)-0833, 2021). A site's number counts its element's sites in the structure's order.", "Spin–orbit coupling is left out, which can move the gradients at and beside Pt and Sb. In our tests it moved some heavy elements' by next to nothing, and Bi's in Bi₂Se₃ by over half."], "caution": "Some of these results are doubtful; see the notes after them.", "structure": {"cell": {"a": 4.392, "c": 10.529}, "sites": [["Sr", "2g", 0, 0.5, 0.2354], ["Pt", "1a", 0, 0, 0], ["Pt", "1b", 0.5, 0.5, 0], ["Pt", "2g", 0, 0.5, 0.6353], ["Zn", "1c", 0.5, 0.5, 0.5], ["Zn", "2g", 0, 0.5, 0.8748], ["Sb", "1d", 0, 0, 0.5]], "relaxed_in": "r²SCAN", "starting_structure": "a calculated one from the Alexandria database"}, "values": {"sites": {"Sr": {"Vzz_1e21_V_per_m2": 1.54, "asymmetry": 0.17, "isotope": "87Sr", "quadrupole_coupling_size_MHz": 11.4, "highest_NQR_line_MHz": 1.89}, "Pt1": {"Vzz_1e21_V_per_m2": 19.6, "asymmetry": 0.0, "Vzz_axis": "along c"}, "Pt2": {"Vzz_1e21_V_per_m2": 21.2, "asymmetry": 0.0, "Vzz_axis": "along c"}, "Pt3": {"Vzz_1e21_V_per_m2": 19.5, "asymmetry": 0.35, "Vzz_axis": "at right angles to c"}, "Zn1": {"Vzz_1e21_V_per_m2": 1.35, "asymmetry": 0.0, "isotope": "67Zn", "quadrupole_coupling_size_MHz": 4.0, "highest_NQR_line_MHz": 1.2}, "Zn2": {"Vzz_1e21_V_per_m2": -5.2, "asymmetry": 0.07, "isotope": "67Zn", "quadrupole_coupling_size_MHz": 15.3, "highest_NQR_line_MHz": 4.6}, "Sb": {"Vzz_1e21_V_per_m2": -4.37, "asymmetry": 0.0, "isotope": "121Sb", "quadrupole_coupling_size_MHz": 57.4, "highest_NQR_line_MHz": 17.2}}}, "ground_state": {"method": "r²SCAN", "program": "dft", "energy_above_hull_meV_per_atom": 99, "magnetic_order": "none"}, "notes_on_the_results": {"notes": ["By Löwdin's projections in the DFT code, Pt1's d orbitals hold 9.27 electrons, and dxy + dx²−y² − (dxz + dyz)/2 − dz² is −0.08, with z along the axis of Vzz; Pt2's d orbitals hold 9.27 electrons, and dxy + dx²−y² − (dxz + dyz)/2 − dz² is −0.08, with z along the axis of Vzz; Pt3's d orbitals hold 9.22 electrons, and dxy + dx²−y² − (dxz + dyz)/2 − dz² is −0.06, with z along the axis of Vzz. These counts move charge from anions to cations, so they compare only between sites with like neighbours, and to about 0.03 electron. A positive imbalance makes Vzz more positive, but uneven p orbitals, which aren't counted, often outweigh it.", "The gradient at Pt1, Pt2 and Pt3 is what is left of large parts that cancel.", "At Sr, Zn1, Zn2 and Sb, a coarser mesh of k-points may change the gradient by up to a quarter, or by 0.04 × 10²¹ V/m² where it is small.", "We haven't compared a gradient at Pt1, Pt2 and Pt3 with measurement, so the known error doesn't cover it."]}, "run_times": {"this_property": ["r²SCAN single point with electric field gradients (10 atoms, 1,960 k-points): 3.8 min on 4 vCPUs (Intel Xeon).", "r²SCAN single point with electric field gradients on a coarser k-mesh as a check (10 atoms, 968 k-points): 2.7 min on 4 vCPUs (Intel Xeon).", "r²SCAN single point (10 atoms, 432 k-points): 73 s on 4 vCPUs (Intel Xeon).", "Together these used 31 vCPU-minutes."]}}